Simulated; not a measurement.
{"property": "binding energies and charge levels of a defect pair", "host": "zinc-blende GaP", "formula": "GaP", "space_group": "F-43m", "defect": "S on a site of P next to Te on a site of P", "symbol": "S_P–Te_P", "method": "The defects' values and the gaps are calculated by DFT, and not measured. The main ones are the hybrid HSE06's, with r²SCAN's beside them where those were obtained. The program is the DFT code, a plane-wave PAW code, at 420 eV, with one mean-value k-point in each supercell. In every functional the cell is held at r²SCAN's lattice, and the host's sites and the distances between them are r²SCAN's. At each charge r²SCAN relaxed many starts in the small cell (sites, bonds made or broken, spins and random moves), and the best of those in the main cell. HSE06 then relaxed the best few at the charges that might be stable, with further starts where a carrier might settle on one atom. In the main cell the lowest states' energies add r²SCAN's change from that k-point to a 2×2×2 mesh. Charged cells have Kumagai and Oba's correction (Phys. Rev. B 89, 195205), by our own code, with the static permittivity. Band edges are the perfect crystal's in the same functional, a hybrid's from a coarse mesh plus r²SCAN's change to a fine one, and they aren't shifted to the measured gap. As a check of the size, r²SCAN's lowest structures were relaxed again in the large cell. There is no spin–orbit coupling, dispersion term or vibrational energy. Each run's spin is collinear and fixed. Open shells with no net spin were tried only on dangling bonds in a covalent crystal, or where some moments had turned over by themselves. Holes on separate anions were mostly tried only with parallel spins, so their net spin is undecided.", "known_error": "Against 60 measured levels of pairs, most of them in Si and none a deep one in an oxide, this method's HSE06 missed by 0.09 eV on average and by at most 0.42, so close levels or spins may be in the wrong order, and 14 of the 60 came out metastable or at or beyond a band's edge. Against 18 measured binding energies HSE06 missed by 0.21 eV on average and by at most 0.74, nearly always binding too strongly. Other functionals' values weren't checked against measurements. Levels in wide-gap oxides and nitrides are probably less sure, since they move with the share of exact exchange. The large cell moved about 95% of r²SCAN's levels and bindings by 0.09 eV or less, though it tends to move a layered host's further. Searching 61 defects again, with three times the random moves, found a lower state in HSE06 for 5 of them, by 0.2 to 0.5 eV, and at 7 of 183 stable charges.", "definitions": "The two parts are nearest neighbours of their kinds of site, and an interstitial lies beside its partner or on an atom beside it. A binding energy is the separate parts' energy less the pair's, so it's positive where they attract. At a fixed charge the parts share it in the cheapest way that their counted states allow, which may leave a hole (h⁺) or an electron (e⁻) to the crystal. At a given Fermi level each has its own stable charge, and electrons come and go at that level. A neutral defect is the lowest of its neutral state and its charged ones with their carriers given to the crystal, at the band's edge or self-trapped. Each charge has the lowest sites, shape and spin that were found for it, so a level may join states on unlike sites. Levels are thermodynamic. Stable charges, structures and unlabelled values are HSE06's. A level at or just beyond an edge is of a localised state, and may lie inside the real gap, above all where HSE06's is too narrow. Another functional's values are for the same charges, from its own valence band, and may lie outside its own gap. They're left out where no such state was obtained in it, or its lowest isn't counted. A state isn't counted if a carrier has over 30% of its weight spread on the far half of the atoms, so shallow, hydrogen-like levels are missing, and such a donor or acceptor shows as charged across the gap. Nor is one in which the host breaks down at an extreme charge, by joining its anions with more holes than the parts bring or by further atoms leaving their sites, though most that have a milder charge's shape do count, as do most pairs with v_O at +2. Such states weren't searched in full. A state's energy is its cell's less the perfect cell's, with its electrons exchanged at the valence band's top and no reservoir for its atoms. Its nearest atoms are in Å from its middle. An atom's moment is the spin in its share of the cell, which can be a neighbour's dangling bond's. A small v is a vacancy.", "notes_with_values_in_HSE06_unless_they_name_another_method": ["Some of these results are doubtful; see the notes after them."], "band_gap_eV": {"HSE06": 2.24, "r2SCAN": 1.84}, "binding_energies": {"at_fixed_charge": [{"reaction": "S_P(+1) + Te_P(+1) → S_P–Te_P(+2)", "binding_eV": {"HSE06": -0.33, "r2SCAN": -0.32, "r2SCAN_in_the_large_cell": -0.32}}, {"reaction": "S_P(+1) + Te_P(+1) + 2 e⁻ → S_P–Te_P(0)", "binding_eV": {"HSE06": 0.83}}], "by_fermi_level_in_HSE06": [{"fermi_level": "the valence band's top", "reaction": "S_P(+1) + Te_P(+1) → S_P–Te_P(+2)", "binding_eV": {"HSE06": -0.33}}, {"fermi_level": "mid-gap", "reaction": "S_P(+1) + Te_P(+1) → S_P–Te_P(+2)", "binding_eV": {"HSE06": -0.33}}, {"fermi_level": "the conduction band's bottom", "reaction": "S_P(+1) + Te_P(+1) + 2 e⁻ → S_P–Te_P(0)", "binding_eV": {"HSE06": 0.83}}], "between_neutral_defects_in_HSE06": {"binding_eV": {"HSE06": 0.83}, "with_their_carriers_in_the_crystal": ["S_P(+1)", "Te_P(+1)"]}, "further_apart_in_r2SCAN": {"charge": 2, "about": "Some pairings beyond nearest neighbours, on the nearest pair's kinds of site, each relaxed once at its spin, with no search. A negative energy means that it's bound more strongly.", "pairings": [{"sites_apart_Å": 5.45, "energy_above_the_nearest_pair_eV": {"r2SCAN": -0.08}}]}}, "stable_charges_in_HSE06": [2, 0], "charge_transition_levels": [{"transition": "(+2/0)", "above_valence_band_eV": {"HSE06": 1.66, "r2SCAN": 1.37, "r2SCAN_in_the_large_cell": 1.37}, "below_conduction_band_in_HSE06_eV": 0.58}], "levels_of_metastable_charges_between": [{"transition": "(+2/+1)", "above_valence_band_eV": {"HSE06": 1.92, "r2SCAN": 1.58}, "below_conduction_band_in_HSE06_eV": 0.32}, {"transition": "(+1/0)", "above_valence_band_eV": {"HSE06": 1.4, "r2SCAN": 1.16}, "below_conduction_band_in_HSE06_eV": 0.84}], "parts_alone": {"S_P": {"stable_charges_in_HSE06": [1], "charge_transition_levels": []}, "Te_P": {"stable_charges_in_HSE06": [1], "charge_transition_levels": [], "levels_at_or_just_beyond_an_edge_in_HSE06": [{"transition": "(+1/-1)", "above_valence_band_eV": {"HSE06": 2.32, "r2SCAN": 2.0, "r2SCAN_in_the_large_cell": 1.99}, "below_conduction_band_in_HSE06_eV": -0.09}]}}, "states": [{"method": "HSE06, with r²SCAN's change to the finer mesh in its energy", "charge": 2, "stable_for_fermi_levels_eV": [0.0, 1.66], "net_spin_μB": 0, "structure": "One Te lies on a 4-fold site of P, with 4 Ga at 2.62 to 2.66 Å. One S lies on a 4-fold site of P, with 4 Ga at 2.39 to 2.47 Å. Those two atoms are 3.90 Å apart.", "energy_eV": {"HSE06": -6375.633}, "of_which_Kumagai_Oba_correction_eV": 0.519, "nearest_atoms": ["Te -1.38 -1.38 0.01", "S 1.38 1.38 -0.01", "Ga 0.10 0.10 -1.57", "Ga 2.79 2.79 -1.44", "Ga 2.78 -0.07 1.41", "Ga -0.08 2.79 1.41", "Ga 0.15 -2.92 1.52", "Ga -2.92 0.15 1.51", "Ga -2.91 -2.91 -1.54"]}, {"method": "HSE06, with r²SCAN's change to the finer mesh in its energy", "charge": 1, "stable_for_fermi_levels_eV": null, "net_spin_μB": 1, "structure": "One S lies on a 4-fold site of P, with 4 Ga at 2.40 to 2.47 Å. One Te lies on a 4-fold site of P, with 4 Ga at 2.64 to 2.79 Å. Those two atoms are 3.83 Å apart. Its largest moments, in μB, are 0.26 on Ga.", "energy_eV": {"HSE06": -6373.716}, "of_which_Kumagai_Oba_correction_eV": 0.158}, {"method": "HSE06, with r²SCAN's change to the finer mesh in its energy", "charge": 0, "stable_for_fermi_levels_eV": [1.66, 2.24], "net_spin_μB": 0, "structure": "One Ga lies between the sites, with 1 S at 2.34 Å, 2 P at 2.40 Å and 1 Ga at 2.49 Å. One S lies 0.89 Å from a 4-fold site of P, with 3 Ga at 2.30 to 2.34 Å. One Te lies on a 4-fold site of P, with 3 Ga at 2.58 to 2.61 Å and 1 S at 3.22 Å. A 4-fold site of Ga is empty, 1.24 Å from the Ga, 2.38 Å from the S and 2.20 Å from the Te.", "energy_eV": {"HSE06": -6372.317}, "of_which_Kumagai_Oba_correction_eV": 0, "nearest_atoms": ["Ga -0.72 0.72 1.06", "S -0.80 0.80 -1.27", "Te 1.41 -1.41 -0.51", "Ga 0.22 2.66 -2.17", "Ga -2.66 -0.22 -2.17", "P -1.31 -1.38 2.06", "P 1.38 1.31 2.06", "Ga -2.48 2.48 1.07", "Ga 2.98 -2.98 0.79", "Ga 0.04 -2.95 -2.11", "Ga 2.95 -0.04 -2.11", "Ga -2.70 -0.15 3.52", "Ga 0.15 2.70 3.52", "P -1.26 -1.56 -3.49", "P 1.56 1.26 -3.49"], "next_state_found": {"method": "HSE06, with r²SCAN's change to the finer mesh in its energy", "higher_by_eV": {"HSE06": 0.02}, "net_spin_μB": 0, "structure": "One Ga lies between the sites, with 2 P at 2.38 Å, 1 S at 2.42 Å and 1 Ga at 2.51 Å. One S lies 0.51 Å from a 4-fold site of P, with 4 Ga at 2.29 to 2.89 Å. One Te lies on a 4-fold site of P, with 3 Ga at 2.60 to 2.61 Å. A 4-fold site of Ga is empty, 1.24 Å from the Ga, 2.56 Å from the S and 2.14 Å from the Te."}}, {"method": "HSE06, with r²SCAN's change to the finer mesh in its energy", "charge": -2, "stable_for_fermi_levels_eV": null, "net_spin_μB": 0, "structure": "One Ga lies between the sites, with 1 S at 2.35 Å, 2 P at 2.39 to 2.42 Å and 1 Ga at 2.57 Å. One Ga lies between the sites, with 1 S at 2.38 Å, 2 P at 2.41 to 2.45 Å and 1 Ga at 2.55 Å. One S lies between the sites, with 3 Ga at 2.27 to 2.38 Å. One Te lies on a 4-fold site of P, with 3 Ga at 2.55 to 2.64 Å and 1 S at 3.05 Å. A 4-fold site of Ga is empty, 3.72 Å from the Ga, 1.17 Å from the Ga and 2.33 Å from the S. A 4-fold site of Ga is empty, 1.10 Å from the Ga, 3.69 Å from the Ga and 2.28 Å from the S. A 4-fold site of P is empty, 1.88 Å from the Ga, 1.83 Å from the Ga and 1.16 Å from the S.", "energy_eV": {"HSE06": -6367.488}, "of_which_Kumagai_Oba_correction_eV": 0.318}], "search": {"charges_tried": [-4, -3, -2, -1, 0, 1, 2, 3, 4], "r2SCAN_relaxations_in_the_small_cell": 478, "r2SCAN_relaxations_in_the_main_cell": 32, "HSE06_relaxations": 13}, "host_crystal": {"lattice": "relaxed in r²SCAN", "primitive_cell_Å": ["2.7255 -2.7255 0.0000", "-2.7255 0.0000 -2.7255", "2.7255 2.7255 0.0000"], "atoms_Å": ["Ga 0.0000 0.0000 0.0000", "P 1.3628 -1.3628 -1.3627"], "static_permittivity_in_r2SCAN_xx_yy_zz": [11.4, 11.4, 11.4], "supercells": {"small": {"atoms": 64, "nearest_image_Å": 10.9}, "main": {"atoms": 216, "nearest_image_Å": 16.4, "matrix": [[-3, -6, -3], [-3, 0, 3], [-3, 0, -3]], "k_point": [0.23, -0.23, -0.25]}, "large": {"atoms": 512, "nearest_image_Å": 21.8}}}, "notes_on_the_results": {"notes_with_values_in_HSE06_unless_they_name_another_method": ["S_P–Te_P(0) has more of the host's atoms off their sites than at +2, so its further carriers may be held by the rearranged host as much as by the defect.", "Te_P(-1) has more of the host's atoms off their sites than at +1, so its further carriers may be held by the rearranged host as much as by the defect."]}, "run_times": ["search of many r²SCAN relaxations, four at a time, in the small cell, 13 runs (64 atoms): 739 to 2,470 s each on 16 vCPUs (AMD EPYC, Intel Xeon).", "r²SCAN relaxation, in the main cell, 34 runs: 4 to 13 s each on one H100.", "HSE06 band edges, in the primitive cell (2 atoms): 6 s on 32 vCPUs (AMD EPYC).", "r²SCAN band edges, in the primitive cell, 2 runs (2 atoms): 5 to 24 s each on 32 vCPUs (AMD EPYC).", "HSE06 relaxation, in the main cell, 14 runs: 10 to 45 s each on one H100.", "r²SCAN single point, in the main cell on 2×2×2 k-points, 19 runs: 7 to 13 s each on one H100.", "r²SCAN single point, in the main cell, 7 runs: 4 to 6 s each on one H100.", "r²SCAN relaxation, in the large cell, 4 runs: 11 to 19 s each on one H100."]}